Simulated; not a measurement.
{"material": "amorphous Hf₇₀Nb₃₀ oxide", "family": "amorphous high-κ oxides", "design": {"base": "Hf", "second": "Nb", "second_percent": 30, "third": null, "third_percent": 0, "fourth": null, "fourth_percent": 0, "nitrogen": 0}, "nominal_atomic_percent": {"Hf": 22.22, "Nb": 9.52, "O": 68.25}, "method": "One cell of this glass, which learned potentials quenched from the melt and DFT then relaxed. One cell's values scatter about the glass's. Springs kept the hot anions from pairing. So fast a quench leaves more disorder than a real glass has, and the composition may really crystallise or unmix. VASP then calculated the cells in r²SCAN+rVV10 at one k-point, without spin. A cell counts as relaxed if no force is over 0.15 eV/Å. A learned potential proposes how the ions follow a strain or a field, and directions in which it slides are pinned. That can leave one cell's modulus a fifth too high. The moduli are Voigt's averages, an upper bound. Neighbours are counted within 1.32 times the cation's usual distance to its three nearest anions, and their means are over the cations. The mean bond length averages each kind of bond's median. The formation energy is from the elements' crystals and molecules, whose runs had their own cutoff and k-meshes, with no correction. The electrons' responses are plain r²SCAN's. The spectrum is of independent electrons on a finer mesh, with the empty bands raised by HSE06's shift. Tauc's line is fitted where α is 30,000 to 200,000 per cm, and no gap is given where it ends well below the cells' lowest transitions. The index is at 633 nm, from ε∞ in a finite field, with that spectrum's dispersion.", "check_against_measurements": {"summary": "Against measurements on dense films and bulk glasses of oxides and oxynitrides, this method's mean error, and its root-mean-square error in a change, were: density 1% low and 5% (45 cases); Young's modulus 18% low and 21% (29 cases); index 1% high and 3% (34 cases); dielectric constant κ 3% low and 37% (76 cases); Tauc gap 13% low and 23% (31 cases, and 1 with no value). Over amorphous materials of all sorts, they were 1% high and 2% for 50 bond lengths, and 1% high and 13% for 53 coordination numbers. No formation energy or thermal conductivity was compared.", "properties": {"density": {"bar": "met", "least_change_taken_as_resolved": "12%"}, "Young's modulus": {"bar": "missed, with an error in a change of 21% (23% among films), against a bar of 11% and 64% for predicting no change", "least_change_taken_as_resolved": "26%"}, "refractive index": {"bar": "missed, with an error in a change of 4.1% among films, against a bar of 3.5% and 19% for predicting no change", "least_change_taken_as_resolved": "7%"}, "dielectric constant κ": {"bar": "missed, with an error in a change of 37% (45% among films), against a bar of 15% and 90% for predicting no change", "least_change_taken_as_resolved": "57%"}, "Tauc gap": {"bar": "missed, with an error in a change of 23%, against a bar of 9% and 39% for predicting no change", "least_change_taken_as_resolved": "26%"}, "mean bond length": {"bar": "missed, with an error in a change of 2.7% among films, against a bar of 2% and 22% for predicting no change", "least_change_taken_as_resolved": "4%"}, "mean coordination number": {"bar": "missed, with an error in a change of 13% (15% among films), against a bar of 10% and 69% for predicting no change", "least_change_taken_as_resolved": "17%"}}}, "atoms_in_the_cell": {"Hf": 23, "Nb": 10, "O": 71}, "density_g_per_cm3": 7.784, "youngs_modulus_gpa": 123.426, "mean_coordination": 6.273, "mean_bond_length_angstrom": 2.073, "formation_energy_ev_per_atom": -3.427, "bulk_modulus_gpa": 95.164, "shear_modulus_gpa": 48.069, "failures": [], "structure_from_the_learned_potential": {"cubic_cell_side_angstrom": 11.017, "positions_angstrom": {"Hf": [[9.423, 0.533, 5.201], [5.145, 4.026, 5.503], [5.603, 9.898, 8.668], [6.282, 2.948, 0.068], [4.143, 3.442, 8.579], [9.511, 2.467, 1.126], [10.565, 3.972, 3.668], [5.338, 5.305, 2.109], [8.32, 7.901, 10.041], [10.699, 10.168, 0.81], [1.301, 2.108, 6.707], [10.007, 5.153, 6.747], [3.719, 6.54, 8.383], [4.247, 0.644, 5.577], [0.541, 7.475, 9.134], [8.784, 4.732, 9.699], [7.558, 6.161, 4.327], [6.838, 9.793, 4.072], [1.604, 1.506, 3.562], [9.683, 8.287, 5.266], [10.106, 6.771, 1.7], [6.843, 7.227, 7.155], [7.22, 2.435, 7.591]], "Nb": [[0.804, 2.323, 9.899], [2.038, 10.508, 8.791], [7.164, 2.458, 3.869], [2.325, 5.492, 3.67], [3.315, 2.165, 0.635], [7.491, 10.511, 0.687], [8.771, 10.549, 8.232], [1.882, 9.368, 3.333], [1.843, 7.563, 6.009], [2.262, 7.489, 0.822]], "O": [[9.074, 2.38, 4.244], [9.275, 8.65, 0.805], [8.886, 1.196, 7.116], [2.617, 0.438, 7.23], [2.531, 7.574, 4.016], [10.888, 1.194, 0.133], [6.331, 6.8, 2.864], [7.041, 0.491, 8.566], [10.956, 2.232, 2.6], [10.327, 5.756, 8.719], [4.045, 5.063, 9.662], [0.654, 8.88, 4.86], [2.74, 2.173, 5.302], [7.078, 3.293, 5.799], [1.961, 3.321, 0.247], [4.138, 4.857, 3.871], [6.32, 3.517, 9.03], [1.408, 8.967, 7.781], [0.588, 6.704, 0.083], [2.599, 10.747, 4.364], [0.734, 10.736, 2.541], [1.785, 6.462, 7.894], [5.17, 10.515, 6.918], [0.174, 3.678, 6.042], [3.57, 7.674, 6.549], [2.82, 7.546, 10.086], [2.992, 8.98, 1.76], [9.201, 4.937, 4.796], [5.319, 7.839, 8.409], [9.808, 8.437, 8.877], [5.054, 2.355, 6.982], [9.166, 7.253, 3.484], [8.921, 6.26, 0.084], [10.975, 6.953, 6.259], [2.252, 0.957, 10.29], [5.274, 2.166, 4.357], [2.98, 1.18, 2.143], [8.249, 2.882, 10.557], [2.006, 5.647, 5.45], [4.151, 4.863, 7.092], [6.333, 0.817, 0.367], [5.044, 10.369, 4.306], [0.489, 5.838, 2.982], [0.336, 1.061, 5.196], [7.518, 9.074, 7.989], [6.596, 4.387, 3.609], [6.174, 5.835, 5.857], [10.519, 3.611, 10.375], [7.35, 0.646, 4.736], [6.805, 9.64, 2.131], [1.674, 3.681, 3.546], [9.597, 4.417, 1.967], [9.088, 9.913, 4.109], [9.661, 9.905, 6.601], [8.721, 3.902, 7.826], [3.716, 10.037, 9.338], [0.383, 1.084, 8.406], [9.082, 10.583, 10.08], [0.6, 8.317, 1.909], [2.079, 3.067, 8.411], [6.767, 9.171, 10.454], [8.638, 6.731, 6.346], [4.661, 3.274, 1.445], [6.492, 4.871, 0.578], [7.207, 8.219, 5.246], [7.591, 6.361, 8.87], [9.025, 0.36, 1.495], [7.478, 2.459, 2.008], [3.257, 6.133, 1.731], [4.548, 2.127, 10.142], [0.879, 9.514, 10.303]]}}, "structure_relaxed_by_dft": {"cubic_cell_side_angstrom": 10.959, "positions_angstrom": {"Hf": [[9.371, 0.539, 5.149], [5.08, 4.007, 5.46], [5.582, 9.854, 8.659], [6.255, 2.88, 0.061], [4.129, 3.407, 8.537], [9.437, 2.447, 1.151], [10.524, 3.972, 3.658], [5.327, 5.275, 2.026], [8.277, 7.86, 9.964], [10.641, 10.108, 0.819], [1.291, 2.091, 6.694], [9.936, 5.132, 6.731], [3.71, 6.488, 8.37], [4.227, 0.632, 5.562], [0.522, 7.402, 9.058], [8.624, 4.696, 9.663], [7.508, 6.124, 4.281], [6.792, 9.736, 4.048], [1.615, 1.538, 3.561], [9.65, 8.233, 5.23], [10.037, 6.719, 1.67], [6.774, 7.21, 7.085], [7.187, 2.405, 7.535]], "Nb": [[0.786, 2.348, 9.887], [2.01, 10.461, 8.767], [7.106, 2.455, 3.85], [2.338, 5.498, 3.626], [3.298, 2.12, 0.638], [7.447, 10.435, 0.693], [8.77, 10.491, 8.192], [1.892, 9.351, 3.309], [1.851, 7.532, 5.996], [2.246, 7.485, 0.798]], "O": [[9.026, 2.37, 4.183], [9.219, 8.602, 0.799], [8.862, 1.2, 7.066], [2.613, 0.44, 7.203], [2.544, 7.548, 3.981], [10.823, 1.189, 0.148], [6.321, 6.766, 2.786], [7.03, 0.495, 8.546], [10.914, 2.241, 2.584], [10.219, 5.749, 8.697], [4.029, 5.011, 9.654], [0.656, 8.827, 4.822], [2.751, 2.207, 5.314], [7.034, 3.287, 5.742], [1.934, 3.297, 0.304], [4.136, 4.844, 3.815], [6.307, 3.503, 8.983], [1.419, 8.905, 7.734], [0.574, 6.686, 0.074], [2.575, 10.707, 4.395], [0.742, 10.711, 2.532], [1.791, 6.385, 7.855], [5.166, 10.45, 6.89], [0.171, 3.663, 6.019], [3.585, 7.615, 6.506], [2.803, 7.521, 10.007], [2.986, 8.977, 1.727], [9.149, 4.911, 4.783], [5.285, 7.807, 8.379], [9.768, 8.442, 8.809], [5.047, 2.324, 6.949], [9.131, 7.207, 3.464], [8.856, 6.226, 0.073], [10.924, 6.938, 6.282], [2.243, 0.946, 10.267], [5.227, 2.149, 4.319], [3.005, 1.156, 2.164], [8.216, 2.794, 10.479], [1.991, 5.62, 5.412], [4.124, 4.832, 7.07], [6.24, 0.772, 0.405], [4.994, 10.316, 4.25], [0.507, 5.811, 2.933], [0.344, 1.066, 5.172], [7.491, 9.032, 7.955], [6.564, 4.364, 3.55], [6.122, 5.794, 5.801], [10.442, 3.619, 10.32], [7.301, 0.646, 4.732], [6.766, 9.537, 2.115], [1.686, 3.671, 3.542], [9.521, 4.416, 1.963], [9.03, 9.857, 4.071], [9.611, 9.857, 6.544], [8.668, 3.874, 7.781], [3.698, 10.0, 9.307], [0.375, 1.048, 8.39], [9.036, 10.52, 10.058], [0.6, 8.293, 1.901], [2.061, 3.049, 8.396], [6.718, 9.097, 10.405], [8.584, 6.708, 6.3], [4.65, 3.259, 1.423], [6.523, 4.824, 0.513], [7.129, 8.165, 5.212], [7.523, 6.33, 8.801], [8.969, 0.345, 1.523], [7.426, 2.44, 1.976], [3.25, 6.117, 1.693], [4.525, 2.086, 10.074], [0.886, 9.453, 10.262]]}}, "run_times": ["melt and quench on the learned potential PET-MAD-S 1.6, 6 runs (101 to 104 atoms): 3,497 to 11,283 s each on 4 vCPUs (AMD EPYC, Intel Xeon).", "r²SCAN+rVV10 relaxation in VASP, 6 runs (101 to 104 atoms): 577 to 1,253 s each on 16 vCPUs (AMD EPYC, Intel Xeon).", "r²SCAN response to a field in VASP, 4 runs (101 to 104 atoms): 1,268 to 1,672 s each on 16 vCPUs (Intel Xeon).", "r²SCAN+rVV10 force constants in VASP, 4 runs (101 to 104 atoms): 548 to 858 s each on 16 vCPUs (AMD EPYC, Intel Xeon).", "r²SCAN+rVV10 elastic constants in VASP, 6 runs (101 to 104 atoms): 1,231 to 2,307 s each on 16 vCPUs (AMD EPYC, Intel Xeon).", "HSE06 levels in VASP, 4 runs (101 to 104 atoms): 237 to 484 s each on 16 vCPUs (AMD EPYC, Intel Xeon).", "r²SCAN optical spectrum in VASP, 4 runs (101 to 104 atoms): 596 to 1,084 s each on 16 vCPUs (AMD EPYC, Intel Xeon)."]}